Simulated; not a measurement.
{"formula": "Cs3Pb2NpSe6", "space_group": "C2/m", "property": "relaxed structure and formation energy", "method": {"name": "r²SCAN+rVV10", "program": "dft", "known_error": "On compounds of Pa to Cm in our tests, with or without rVV10, it missed over 50 measured formation enthalpies by 0.07 to 0.08 eV per atom and 147 volumes by 2.2% on average."}, "notes": ["A learned potential took the relaxation's first steps, and DFT finished it. No distortion of lower symmetry was looked for, except any that an order of spins or orbitals brings, so the crystal may be unstable against one.", "The values with spin–orbit coupling rest on a further run, with no atom moved and the spins started along c. All the others leave it out. With Pa to Cm we haven't tested the coupling's effect on the formation energy against measurement, and it can differ much between functionals and between programs.", "The hull is built from a list of measured and predicted phases of these elements, in the same method. Most of those were relaxed by a learned potential and then loosely by DFT, which in a few left the potential's cell as it was.", "In our tests the cohesive energies of Th to Cm missed by up to 1 eV per atom.", "Without spin–orbit coupling, which lowers free atoms of Tl, Pb, Bi and Po, the cohesive energy is too high.", "The states at the Fermi level are averaged over about 0.1 eV.", "A label such as Cs1 counts that element's sites, in the structure's order.", "The formation energy is relative to bcc Cs, fcc Pb, α-Np and trigonal Se.", "Our list of phases has no other structure of this formula, so none was compared.", "A partly filled 5f shell has several states in r²SCAN, and a calculation can end in one that is up to 0.1 eV per atom above the lowest, with another gap and another ranking of the magnetic orders.", "The moments on neptunium are the spins alone, without the orbital moment, which opposes the spin and is usually as large or larger. The real moments on neptunium, and their order, may be quite different, or they may vanish.", "Neptunium has no stable isotope, so this crystal is radioactive.", "Its band edges weren't searched for again with spin–orbit coupling, so its gap with that may be too wide. Its two gaps alone don't show whether spin–orbit coupling has inverted the bands.", "r²SCAN+rVV10 can give a metal moments that are too large, or that the real one lacks, and can choose the wrong order."], "caution": "Some of these results are doubtful; see the notes after them.", "values": {"formation_energy_eV_per_atom": -1.223, "energy_above_hull_meV_per_atom": 0, "cohesive_energy_eV_per_atom": 3.7, "band_gap_eV": 0.0, "states_at_fermi_level_per_eV_per_atom": 0.3, "unenhanced_sommerfeld_coefficient_mJ_per_K2_per_mol_of_atoms": 0.7, "density_g_per_cm3": 6.23, "volume_Å3_per_atom": 33.87, "magnetic_order": "antiferromagnetic", "kind_of_order_is_decided_in_this_method": false, "net_moment_μB_per_formula_unit": 0.0, "formation_energy_with_spin_orbit_eV_per_atom": -1.179, "band_gap_with_spin_orbit_eV": 0.12, "dimensions_of_bonding": 3, "is_polar": false, "nearest_neighbours_Å": {"Np–Se": 2.81, "Pb–Se": 3.04, "Cs–Se": 3.53}, "neighbours": {"Cs1": "6 Se (4 at 3.54 and 2 at 3.68 Å)", "Cs2": "6 Se (2 at 3.53, 2 at 3.59 and 2 at 3.63 Å)", "Pb": "6 Se (2 at 3.04 and 4 at 3.05 Å) [PbSe₆ octahedron, angles 80 to 96°]", "Np": "6 Se (4 at 2.81 and 2 at 2.83 Å) [NpSe₆ octahedron]", "Se1": "1 Np at 2.83 Å, 2 Pb at 3.05 Å and 3 Cs (2 at 3.59 and 1 at 3.68 Å)", "Se2": "1 Np at 2.81 Å, 2 Pb at 3.04 and 3.05 Å and 3 Cs (1 at 3.53, 1 at 3.54 and 1 at 3.63 Å)"}, "lowest_mixture_of_other_formulas": [{"formula": "Cs2Se2", "space_group": "Pbam", "share_of_atoms": 0.333, "formation_energy_eV_per_atom": -1.179, "structure_is_by_analogy": true}, {"formula": "PbSe", "space_group": "Fm-3m", "share_of_atoms": 0.333, "formation_energy_eV_per_atom": -0.669, "structure_is_from": "the Materials Project"}, {"formula": "CsNpSe2", "space_group": "P6_3/mmc", "share_of_atoms": 0.333, "formation_energy_eV_per_atom": -1.803, "structure_is_from": "Alexandria"}], "energy_above_that_mixture_meV_per_atom": -6}, "structure": {"cell": {"a": 7.559, "b": 13.056, "c": 8.603, "beta": 106.78}, "sites": [["Cs", "2a", 0, 0, 0], ["Cs", "4g", 0, 0.3228, 0], ["Pb", "4h", 0, 0.1653, 0.5], ["Np", "2d", 0, 0.5, 0.5], ["Se", "4i", 0.2551, 0, 0.6942], ["Se", "8j", 0.2178, 0.3446, 0.6889]], "relaxed_in": "r²SCAN+rVV10", "before_relaxation": {"source": "a calculated one from the Alexandria database", "space_group": "C2/m", "cell": {"a": 7.725, "b": 13.34, "c": 8.615, "beta": 107.23}, "sites": [["Cs", "2a", 0, 0, 0], ["Cs", "4g", 0, 0.3232, 0], ["Pb", "4h", 0, 0.1653, 0.5], ["Np", "2d", 0, 0.5, 0.5], ["Se", "4i", 0.2637, 0, 0.6918], ["Se", "8j", 0.213, 0.3489, 0.6872]]}}, "notes_on_the_results": {"notes": ["Through its 6 Se, Pb shares edges with 3 Pb and 3 Np. Through its 6 Se, Np shares edges with 6 Pb. That count leaves out Cs.", "The magnetic order is undecided, since the states that were compared may fill their orbitals differently.", "Its Fermi level lies about 0.4 eV below a gap of about 0.8 eV, with 2 holes between them for every 24 atoms. r²SCAN puts the filled 5f levels of neptunium too high and the empty ones too low, which can close a gap."]}, "run_times": {"relaxation_and_ground_state": ["The learned potential PET-OMat, first guess at the structure, which DFT may not use (12 atoms): 7 s on 4 vCPUs (AMD EPYC).", "r²SCAN+rVV10 single point, 6 runs (12 atoms): from 40 s (30 k-points, light settings) to 8.7 min (3×3×3 k-mesh, spin-polarised) on 4 vCPUs (Intel Xeon), summing to 22 min.", "r²SCAN+rVV10 single point, 14 runs (spin-polarised): from 29 s (24 atoms, 15 k-points, light settings) to 10 min (12 atoms, 128 k-points) on 16 vCPUs, summing to 37 min.", "r²SCAN+rVV10 relaxation, 6 runs (spin-polarised): from 2.6 min (12 atoms, 48 k-points, 4 steps) to 16 min (24 atoms, 60 k-points, 5 steps) on 16 vCPUs (Intel Xeon), summing to 52 min.", "r²SCAN+rVV10 relaxation (12 atoms, 100 k-points, spin-polarised, 5 steps): 14 min on 32 vCPUs (Intel Xeon).", "r²SCAN+rVV10 relaxation, with its SCF unconverged (12 atoms, 100 k-points, spin-polarised): 7.5 min on 16 vCPUs (Intel Xeon).", "r²SCAN+rVV10 single point with band energies (24 atoms, 60 k-points, bands at 186 k-points, spin-polarised): 48 min on 16 vCPUs (Intel Xeon).", "r²SCAN+rVV10 single point with density of states (24 atoms, 32 k-points, 256-point k-mesh for the density of states, spin-polarised): 24 min on 16 vCPUs (Intel Xeon).", "r²SCAN+rVV10+SOC single point with density of states, with its SCF unconverged (24 atoms, 32 k-points, 256-point k-mesh for the density of states): 1.8 h on 16 vCPUs (Intel Xeon).", "r²SCAN+rVV10+SOC single point with density of states (24 atoms, 32 k-points, 256-point k-mesh for the density of states): 84 min on 32 vCPUs (Intel Xeon).", "r²SCAN+rVV10+SOC single point with band energies, with its SCF unconverged, 2 runs (24 atoms, 32 k-points, bands at 13 k-points): 97 min to 4.8 h each on 16 vCPUs (Intel Xeon).", "r²SCAN+rVV10+SOC single point with band energies (24 atoms, 32 k-points, bands at 13 k-points): 32 min on 32 vCPUs (AMD EPYC).", "Together these used 249 vCPU-hours."]}}